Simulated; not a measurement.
{"formula": "TaC", "space_group": "Fm-3m", "property": "relaxed structure and ground state", "method": {"name": "PBEsol", "program": "VASP 6.6.1", "in_general": "The crystal is relaxed with density functional theory in VASP, a plane-wave PAW code, using PBEsol, a GGA functional, with spin. DFT starts from a learned potential's guess (PET-MAD or PET-OMat) where that lies near the starting structure, and from the starting structure too where the guess goes far. A few collinear magnetic orders are tried wherever a moment survives, and the relaxation keeps the starting symmetry unless such an order lowers it. All this is at 0 K, for perfectly ordered crystals, without zero-point energy, spin–orbit coupling, a Hubbard U or long-range dispersion forces. VASP gives the energies, forces and stresses, and our own optimiser moves the atoms and the cell, with the stress corrected for the finite cutoff."}, "structure": {"cell": {"a": 4.441}, "sites": [["Ta", "4a", 0, 0, 0], ["C", "4b", 0.5, 0.5, 0.5]], "relaxed_in": "PBEsol", "starting_structure": "a measured one from the Crystallography Open Database", "before_relaxation": {"space_group": "Fm-3m", "cell": {"a": 4.454}, "sites": [["Ta", "4a", 0, 0, 0], ["C", "4b", 0.5, 0.5, 0.5]]}}, "values": {"volume_Å3_per_atom": 10.95, "density_g_per_cm3": 14.63, "formation_energy_eV_per_atom": -0.669, "band_gap_eV": 0.0, "magnetic_order": "none"}, "measured": ["Measured at an unlisted temperature: a = 4.454 Å (Wyckoff, Crystal Structures, volume 1, 1963; COD 9008731). The relaxed volume is 0.9% smaller."], "notes_on_the_results": {"notes": ["Relaxed TaC: space group Fm-3m, 2 atoms in the primitive cell, 10.95 Å³ per atom, 14.63 g/cm³", "Neighbours: Ta has 6 C at 2.22 Å and 12 Ta at 3.14 Å [TaC₆ octahedron]. C has 6 Ta at 2.22 Å.", "Formation energy: −0.669 eV per atom, from bcc Ta (space group Im-3m) and graphite (space group P6_3/mmc).", "Magnetism: no moments. No lower state came from starting with parallel spins.", "Band gap (PBEsol): none, so it is a metal. The density of states at the Fermi level, averaged over about 0.1 eV, is 0.31 per eV per atom."]}, "run_times": {"this_calculation": ["VASP, PBEsol single point, 3 runs (2 atoms, light settings): from 9 s (6×6×6 k-mesh, spin-polarised) to 10 s (12×12×12 k-mesh, spin-polarised) on 16 vCPUs (AMD EPYC), summing to 28 s.", "The learned potential PET-OMat, finite-difference Hessian to precondition DFT's relaxation, 2 runs (2 atoms): 9 to 10 s each on 4 vCPUs.", "VASP, PBEsol relaxation, 2 runs (2 atoms, 3 steps): 15 s (13×13×13 k-mesh) and 23 s (17×17×17 k-mesh) on 16 vCPUs (AMD EPYC).", "VASP, PBEsol single point with band energies (2 atoms, 2,000 k-points, bands at 177 k-points): 12 s on 16 vCPUs (AMD EPYC).", "Together these used 22 vCPU-minutes."]}}